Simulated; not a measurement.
{"formula": "CdZn3Se4", "space_group": "Amm2", "property": "point defect", "of": {"defect": "Cd on Zn's site", "site": ["Zn", "2a", 0, 0, 0.4969]}, "method": {"name": "r²SCAN+rVV10 supercell at one k-point, searched from several starting structures in PBEsol, corrected for its size, and set against HSE06's band edges", "program": "VASP 6.6.1, with our DFT code for the band edges and the permittivity, and pydefect 0.10.1 for the correction"}, "notes": ["Charges from +2 to −2 were calculated, in a supercell of 48 atoms whose images lie 10.8 Å apart. There, at one mean-value k-point, away from Γ, VASP relaxed 17 defect structures with PBEsol, and then, with r²SCAN+rVV10, the best at each charge that the defect held. A relaxation stops, often at its first step in the second functional, once it is predicted to gain under 4 meV more in the first or 8 meV in the second, and that gain is counted. One that runs out of steps may have up to 50 meV left. The size correction (after Kumagai and Oba) uses a static permittivity of 9.6 to 9.7 by axis. Of two sites it is on the one that is lowest at a charge of 0, by 0.09 eV in PBEsol. Its other charges were started only there, and on another site its levels may differ.", "An electron that might trap itself beside it wasn't sought. Only the nearest neighbours are listed, so longer bonds may be left out.", "The remaining notes are on the crystal's structure and ground state.", "The gap in r²SCAN+rVV10 is typically 20 to 30% too narrow, by our tests."], "caution": "Some of these results are doubtful; see the notes after them.", "values": {"host_band_gap_eV": 2.03, "stable_charges": [0], "transition_levels": [], "formation_energy_with_fermi_level_at_valence_band_top_eV": {"0": -0.05}, "formation_energy_with_fermi_level_in_mid_gap_eV": -0.05, "growth_for_these_energies": {"favours_the_defect": "most", "chemical_potentials_from_elements_at_0_K_eV": {"Cd": 0.0, "Zn": -0.2}, "in_equilibrium_with": ["the phases into which the crystal would decompose, in its place", "solid CdSe from the Materials Project", "solid ZnSe from the Materials Project"]}}, "structure": {"cell": {"a": 4.057, "b": 8.147, "c": 11.548}, "sites": [["Cd", "2a", 0, 0, 0], ["Zn", "2a", 0, 0, 0.4969], ["Zn", "4e", 0.5, 0.2486, 0.2477], ["Se", "2b", 0.5, 0, 0.3722], ["Se", "2b", 0.5, 0, 0.8606], ["Se", "4d", 0, 0.2381, 0.6284]], "relaxed_in": "r²SCAN+rVV10", "starting_structure": "a calculated one from the Materials Project"}, "ground_state": {"method": "r²SCAN+rVV10", "program": "our DFT code", "energy_above_hull_meV_per_atom": 19, "magnetic_order": "none"}, "notes_on_the_results": {"notes": ["Aligned by the mean electrostatic potential, HSE06's valence-band top lies 0.30 eV below r²SCAN+rVV10's, and its conduction-band bottom 0.27 eV above r²SCAN+rVV10's, whose gap is 1.46 eV with the supercell's settings. Unless it is said below, a deep level stays put while those edges move, so its depth changes by that edge's shift.", "The defect is neutral at every Fermi level, with no level in the gap.", "At a charge of 0, it has 4 Se at 2.63 Å, where Zn had 4 Se at 2.48 Å.", "These energies put the crystal 19 meV per atom above its competing phases of other formulas, which is within the functional's error, so it is taken as level with them, which narrows the chemical potentials' range or fixes them.", "With the Fermi level at the valence-band top, the formation energy is 1.70 eV at a charge of +2. By these runs that charge is never stable, and in a larger cell the defect may not keep it.", "When neutral it costs about nothing, so it mixes freely with the host.", "The remaining notes are on the crystal's structure and ground state.", "Another structure of this formula, one from the Materials Project in space group P-43m, lies 6 meV per atom below the crystal."], "on_the_method": {"known_error": "This sort of defect wasn't checked systematically, but donors' levels deeper than 0.1 eV were 0.4 eV from measured ones on average, and anion vacancies' 0.6 eV; formation energies were 0.5 eV off for Schottky and Frenkel pairs, nearly all in halides, and a like calculation of neutral oxygen vacancies was 0.8 eV off."}}, "run_times": {"this_property": ["Our DFT code, r²SCAN single point, 2 runs (8 atoms): 9 s (54 k-points) and 20 s (224 k-points) on 4 vCPUs (AMD EPYC).", "Our DFT code, r²SCAN single point with band energies, 2 runs (8 atoms, 54 k-points): 8 s (bands at 4 k-points) and 14 s (bands at 76 k-points) on 4 vCPUs (AMD EPYC).", "Our DFT code, HSE06 single point (8 atoms, 54 k-points): 24 s on 16 vCPUs (AMD EPYC).", "Our DFT code, r²SCAN single point with band energies (8 atoms, 96 k-points, bands at 4 k-points): 11 s on 4 vCPUs (Intel Xeon).", "Our DFT code, r²SCAN DFPT Γ-point phonons, permittivity and Born charges with their ground state (8 atoms, 80 k-points, 539-point k-mesh for the density and further k-points of its own for the field's response): 2.6 min on 16 vCPUs (Intel Xeon).", "pydefect, finite-size charge corrections, 14 runs: 2 to 3 s each on 4 vCPUs, summing to 31 s.", "Its runs, timed or not, include those on the perfect crystal, and any on an element, but not those behind its hull of competing phases."]}}